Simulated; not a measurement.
{"formula": "SrVRuAs2", "space_group": "I-4m2", "property": "Bader charges", "method": {"name": "r²SCAN, with Bader's analysis of the density", "program": "our DFT code", "known_error": "In our tests on over 100 crystals, our DFT code's and VASP's mean charges of an element differed by 0.01 e in the median, and by about 0.3 e at most, in perchlorates, where our DFT code's match a calculation with all the electrons."}, "notes": ["A Bader charge is not an oxidation state: in a salt it's usually smaller, and in an alloy it also counts how the atoms share the space.", "Our own script averages the atoms' charges, and gives any maximum of the density on a bond between two like atoms of a non-metal or metalloid to those atoms.", "Electrons between the atoms, as in an electride, count as an atom's unless the density has a maximum there.", "The remaining notes are on the crystal's structure and ground state.", "r²SCAN can give a metal moments that are too large, or that the real one lacks, and can choose the wrong order."], "caution": "The crystal's structure or ground state is in some doubt; see the notes after the results.", "structure": {"cell": {"a": 3.957, "c": 12.962}, "sites": [["Sr", "2a", 0, 0, 0], ["V", "2c", 0, 0.5, 0.25], ["Ru", "2d", 0, 0.5, 0.75], ["As", "4e", 0, 0, 0.365]], "relaxed_in": "r²SCAN", "starting_structure": "a calculated one from the Alexandria database"}, "values": {"mean_charges_e": {"Sr": 1.44, "V": 1.11, "Ru": -0.42, "As": -1.07}, "mean_basin_volumes_Å3": {"Sr": 19.2, "V": 11.2, "Ru": 20.0, "As": 25.5}}, "ground_state": {"method": "r²SCAN", "program": "our DFT code", "energy_above_hull_meV_per_atom": 57, "magnetic_order": "antiferromagnetic"}, "notes_on_the_results": {"notes": ["The remaining notes are on the crystal's structure and ground state.", "In its magnetic order, a distortion strains the crystal by up to 0.8%, which is averaged out in the structure that is given."]}, "run_times": {"this_property": ["Our DFT code, r²SCAN single point with Bader charges (10 atoms, 540 k-points, spin-polarised): 62 s on 16 vCPUs (AMD EPYC)."]}}